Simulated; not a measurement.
{"formula": "CaNiIO6", "space_group": "P312", "property": "refractive index and optical absorption", "method": {"name": "r²SCAN by independent particles, moved to HSE06's gap, without excitons, local fields, phonons or spin–orbit coupling", "program": "dft", "known_error": "We have no test on magnets, and in our tests on 54 other crystals with direct gaps over 1.2 eV, it missed the refractive index measured below the gap by 3% on average."}, "notes": ["HSE06 can hold up moments and open a false gap in a compound that is really a metal, as many with one d electron or a mixed valence are.", "The onsets share the error of HSE06's gap. In our tests on 44 magnetic insulators of 3d metals, HSE06 missed the measured gap, mostly an edge of absorption, by 0.7 eV on average, and was usually too wide.", "The remaining notes are on the crystal's structure and ground state.", "r²SCAN can choose the wrong magnetic order, or give one to a crystal that really has none."], "caution": "Some of these results are doubtful; see the notes after them.", "values": {"refractive_index_at_long_wavelengths": 2.03, "electronic_permittivity": 4.12, "refractive_index_at_589_nm": 2.18, "refractive_index_at_589_nm_by_polarisation": {"across c": 2.29, "along c": 1.94}, "birefringence_at_long_wavelengths": 0.283, "birefringence_at_589_nm": 0.43, "abbe_number": null, "onset_of_direct_absorption_at_1_per_μm_eV": 2.31, "onset_above_band_gap_eV": 0.12, "onset_of_direct_absorption_at_10_per_μm_eV": 2.53, "direct_absorption_at_589_nm_per_μm": 0, "efficiency_of_an_ideal_solar_cell_0.5_μm_thick_by_direct_absorption_percent": 11.8}, "structure": {"cell": {"a": 5.035, "c": 5.065}, "sites": [["Ca", "1a", 0, 0, 0], ["Ni", "1d", "1/3", "2/3", 0.5], ["I", "1f", "2/3", "1/3", 0.5], ["O", "6l", 0.3748, 0.0091, 0.7095]], "relaxed_in": "r²SCAN", "starting_structure": "a guess, made by putting other elements into a structure that a learned potential had relaxed, and scaling its cell"}, "ground_state": {"method": "r²SCAN", "program": "dft", "energy_above_hull_meV_per_atom": 0, "magnetic_order": "ferromagnetic", "kind_of_order_is_decided_in_this_method": false}, "notes_on_the_results": {"notes": ["Every transition is moved up by 1.68 eV, which makes the least direct gap 2.31 eV, as in HSE06. The band gap in HSE06 is 2.20 eV, and without phonons nothing is absorbed between the two. The calculated cell, of 18 atoms, is nearly 2 copies of a smaller one, whose bands it folds together, so the least direct gap here may be an indirect gap of that smaller cell.", "The transition across r²SCAN's least direct gap is weak: its Kane energy 2|p|²/m is 0.01 eV, as a mean over polarisations (0.02 across c and 0.00 along c). No transition at that point up to 3.0 eV higher has a mean Kane energy of 1 eV.", "Some polarisation reaches 1 per μm at 2.31 eV, and at 2.50 eV all of them do, a spread of 0.19 eV. By axis, it is first reached at 2.31 eV across c and 2.50 eV along c.", "Up to 9 eV, the mean ε₂, smoothed by 0.1 eV, has peaks of 1.5 at 2.6 eV, 1.5 at 3.6 eV, 3.3 at 6.4 eV and 2.7 at 7.4 eV.", "The mean index rises by 0.1650 from 656 to 486 nm, for an Abbe number of 7.1, which doesn't count, since the crystal absorbs at or near those wavelengths.", "Sunlight (AM1.5G) offers 10.7 mA/cm² above the band gap of 2.20 eV, of which a film 500 nm thick on a mirror, with no reflection at its front, absorbs 6.8 by direct transitions. With only the radiative loss of a perfect absorber with that gap, a film's efficiency would be 11.8%. That is as uncertain as the absorption near the edge.", "The shift exceeds the gap that it corrects, so the strength of the absorption near the edge is uncertain. Where that absorption is strong, the index is uncertain too, even at long wavelengths. In a magnet one shift for all transitions is crude, and those within an ion's own shell, which colour many such crystals, are missing. Its magnetic order, with its orbitals, has less symmetry than the given structure, and so adds to any difference between polarisations. Domains, or warmth, would average that part out. If p, d or f levels of I form a band edge, spin–orbit coupling mixes them, which can brighten a weak or forbidden transition, though not one that parity forbids, and can shrink the spread between polarisations.", "The order of its spins splits polarisations that the given structure makes alike, so the spread of the onsets is unsure, and the birefringence may owe something to that order.", "The remaining notes are on the crystal's structure and ground state.", "The magnetic order is undecided, since the lowest states are too close to rank with confidence.", "The gap depends on the order: in r²SCAN and on the same k-points, another state, with opposed spins and no net moment, has a gap that is 0.26 eV wider.", "A distortion to a lower symmetry strains the crystal by up to 1.5% and shifts atoms by up to 0.10 Å, which is averaged out in the structure that is given.", "Without a U, the gap in r²SCAN of a compound with moments on an open d shell can be several times too narrow."]}, "run_times": {"this_property": ["HSE06 single point with band energies (18 atoms, 36 k-points, bands at 5 k-points, spin-polarised): 1.8 min on 16 vCPUs (Intel Xeon).", "r²SCAN single point with independent-particle optics (18 atoms, 180 k-points, 90-point k-mesh for the optics, 153 bands, k·p interpolation between the k-points, spin-polarised): 2.0 min on 16 vCPUs (Intel Xeon).", "r²SCAN single point with independent-particle optics (18 atoms, 180 k-points, 1 k-point for the optics, 43 empty bands, spin-polarised): 1.9 min on 16 vCPUs (Intel Xeon).", "Together these used 91 vCPU-minutes."]}}